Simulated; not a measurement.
{"step": "TiCl3* → TiCl2* + Cl*", "face": "γ-TiAl(110)", "about": "Part of a network of reactions for the thermal atomic layer deposition of TiAl on itself. The slab was cut from the crystal at rev-vdW-DF2's lattice (a = 2.808, c = 4.064 Å), and is 8.4 Å thick, with its lowest 57% of atoms held and Al outermost. Its indices are those of the usual four-atom cell, whose a is √2 times that one. In rev-vdW-DF2 it had the lowest surface energy, by only 1 to 3%, of 8 endings of 5 low-index faces that aren't polar, each in its smallest cell, at chemical potentials midway between those of the film's equilibria with its two neighbouring solids. In rev-vdW-DF2's tests of this slab with Cl, CO and an adatom, a finer k-mesh than the energies' moved an energy of adsorption by up to 0.02 eV (1.3%), a wider cell (where the site was the same) by 0.02 eV (1.4%), and more held layers by 0.09 eV (6.0%), where the percentages are of those energies' mean size. The film is taken to be this form of the crystal, though it may grow in another, or be amorphous. The clean slab has no moment in rev-vdW-DF2, but r²SCAN+rVV10 has a magnetic state that is 5 meV an atom lower, which isn't used.", "method": "Plane-wave PAW DFT in our DFT code. rev-vdW-DF2 made the structures and vibrations, from starts that learned potentials proposed, and r²SCAN+rVV10, optB88-vdW and RPBE are single points on those structures. optB88-vdW is close kin to rev-vdW-DF2, so their agreement shows little, and RPBE has no dispersion, so it binds large fragments too weakly. A star marks what is adsorbed. Each fragment is alone in its cell on a clean face, where a film that grows is crowded and rough. Energies are electronic, with no zero-point energy unless they say so. The slab is Al48Ti36, with its lowest 48 atoms held, in a cell of 1.37 nm² by 25 Å, with a dipole correction. Its k-mesh is 2×2 shifted for structures and 3×3 for energies, which are extrapolated from a Gaussian smearing of 0.2 eV. Each energy had a search for lower electronic states. rev-vdW-DF2's also tested for a magnet, and the other methods have spin only where it found one. Wavenumbers are with the slab held still, so by the reduced mass the stretch of a bond to one of its atoms is too low, by up to about half where that atom is much the lighter. Reactants and products are each at their lowest found, and apart, from runs that aren't among those timed here. Atoms count as bonded within 1.22 times the sum of their covalent radii plus 0.1 Å, and hollows of different stacking aren't told apart.", "search": "The learned potential PET-MAD began 18 scans and 40 guesses with the bonds half made, and refined the lowest, which it also tried at 24 other places. Another learned potential climbed from 32 copies of the lowest tops. DFT tried 1 of the lowest paths, and a lower one may exist. Moves between sites and conformers are taken to be faster than the step. One calculator jumped between all these structures, which is the likely cause of any warning on its trajectory's energy.", "known_errors": ["Against 15 barriers of small molecules on Ru, Rh, Ir and NiAl, derived from measurements (three are those of functionals that match molecular beams, one of them RPBE), the mean absolute error was 0.41 eV (46% of the mean size) in rev-vdW-DF2, 0.50 (55%) in r²SCAN+rVV10, 0.35 (39%) in optB88-vdW and 0.16 (18%) in RPBE. On average rev-vdW-DF2 put the 7 from the gas 0.56 eV (77%) too low, the 5 splittings on the surface 0.29 eV (31%) too low and the 3 recombinations 0.28 eV (22%) too high. In rev-vdW-DF2, 29 differences between them of over 0.2 eV (0.87 on average) were 58% off, and 86% had the right sign. So rev-vdW-DF2 missed our pass mark (0.2 eV and 25%, with differences under 50% off and 85% right in sign). RPBE met it. Trends between faces are barely tested. No measured case had a halogen, a precursor or a large ligand, or was on Mo or a silicide.", "In all 26 whole reactions that were checked against tabulated enthalpies (of metal halides, carbonyls and RuO₄), all four methods put the way from the gaseous precursor to the film too far uphill, by a mean 1.6 to 1.9 eV a molecule (47% to 57% of the mean size). Their spread doesn't show this error, and how it's shared among the steps is unknown.", "A random 162 steps were searched again on PET-MAD alone, about three times as hard and from another seed. In rev-vdW-DF2 its top was over 0.1 eV lower (about 14% of a typical barrier) in 24, and that much higher in 11. Only 10 of the lower ones were converged saddles that lead to the products, and those were at most 0.5 eV lower.", "As a test of the program alone, VASP made r²SCAN+rVV10 single points on the same structures for 1099 steps of smaller fragments without spin. Its barriers differed from our DFT code's by a mean 0.004 eV (0.6% of their mean size), and by at most 0.03."], "outcome": "The top is a saddle that was converged on DFT's forces, with a negative curvature along its mode. DFT relaxations from its two sides gave the structures before and after it. Those could stop at 0.05 eV/Å, so either may be a shelf and no true minimum.", "top_above_the_reactants_eV": {"rev-vdW-DF2": 0.4, "r²SCAN+rVV10": 0.47, "optB88-vdW": 0.39, "RPBE": 0.34, "range": "0.13 eV, 32% of their mean size (0.08 eV without RPBE)"}, "reaction_energy_eV": {"rev-vdW-DF2": 0.34, "r²SCAN+rVV10": 0.39, "optB88-vdW": 0.33, "RPBE": 0.25, "range": "0.14 eV, 43% of their mean size (0.06 eV without RPBE)", "signs": "agree"}, "rates": {"about": "By transition-state theory, at kT/h over the highest in free energy of the top and the two sides, with no tunnelling, diffusion or count of equivalent paths. Where two fragments meet, a constant is per site, and is to be multiplied by both coverages. The adsorbate's atoms vibrate harmonically on a rigid slab, with imaginary modes and those under 50 cm⁻¹ raised to that, which understates the entropy of what is loosely bound.", "°C": [200, 300, 400], "forward": {"rev-vdW-DF2_zero_point_change_to_the_top_eV": -0.01, "rev-vdW-DF2_prefactor_over_the_top_at_300_°C_per_s": "5.1e+12", "log10_rate_constant_per_s": {"rev-vdW-DF2": [8.6, 9.3, 9.8], "r²SCAN+rVV10": [7.8, 8.7, 9.3], "optB88-vdW": [8.7, 9.4, 9.9], "RPBE": [9.2, 9.8, 10.3], "range": [1.4, 1.1, 1.0], "range_without_RPBE": [0.9, 0.7, 0.6]}}, "backward": {"rev-vdW-DF2_zero_point_change_to_the_top_eV": -0.01, "rev-vdW-DF2_prefactor_over_the_top_at_300_°C_per_s": "2.1e+12", "log10_rate_constant_per_s": {"rev-vdW-DF2": [11.7, 11.8, 11.9], "r²SCAN+rVV10": [11.5, 11.7, 11.8], "optB88-vdW": [11.8, 11.9, 12.0], "RPBE": [11.4, 11.5, 11.7], "range": [0.4, 0.4, 0.3], "range_without_RPBE": [0.3, 0.2, 0.2]}}}, "in_rev-vdW-DF2": {"apart": {"TiCl3*": "Ti to 4 Al and 1 Ti; Cl to 1 Al (×3)", "TiCl2*": "Ti to 4 Al and 1 Ti; Cl to 1 Al (×2)", "Cl*": "Cl to 2 Al"}, "along_the_path": {"before": {"eV_against_the_top_on_the_structures_mesh": -0.39, "parting_Ti1–Cl2_Å": 2.43, "bonded": "Ti to 4 Al and 1 Ti; Cl to 1 Al (×3)"}, "top": {"eV_against_the_top_on_the_structures_mesh": 0.0, "parting_Ti1–Cl2_Å": 3.3, "bonded": "Ti to 4 Al and 1 Ti; Cl to 2 Al; Cl to 1 Al (×2)"}, "after": {"eV_against_the_top_on_the_structures_mesh": -0.01, "parting_Ti1–Cl2_Å": 3.63, "bonded": "Ti to 4 Al and 1 Ti; Cl to 2 Al; Cl to 1 Al (×2)"}}, "at_the_top": {"bonds_to_the_slab_Å": {"Ti1–Ti(s)": [2.61], "Ti1–Al(s)": [2.83, 2.86, 2.87, 2.88], "Cl2–Al(s)": [2.36, 2.6], "Cl3–Al(s)": [2.44], "Cl4–Al(s)": [2.47]}, "own_bonds_Å": {"Ti1–Cl3": 2.36, "Ti1–Cl4": 2.35}, "bader_charge_e": -1.33, "bader_charges_e": {"Ti1": 1.02, "Cl2": -0.85, "Cl3": -0.75, "Cl4": -0.74}, "work_function_eV": {"clean": 4.29, "with_it": 4.59}, "d_band_centre_of_the_bonded_atoms_when_clean_eV": 1.13, "moment_of_the_cell_μB": 0.5, "largest_move_of_a_slab_atom_Å": 0.14, "wavenumbers_cm-1": "69i 56 64 73 97 123 133 156 161 212 303 358", "structure_Å": "Ti1 0.00 0.00 1.35; Cl2 -1.94 -2.58 2.06; Cl3 1.62 -1.33 2.45; Cl4 -1.55 1.36 2.47; Ti(s) -0.05 -0.01 -1.26; Al(s) -2.15 -1.37 0.03; Al(s) 2.13 -1.41 0.07; Al(s) -2.17 1.41 0.08; Al(s) 2.07 1.40 0.03; Al(s) -2.05 -4.21 0.04"}}, "doubts": ["Some of these results are doubtful; see the notes after them."], "notes_on_the_results": {"doubts": ["TiCl3* has a moment, but r²SCAN+rVV10 would make the whole slab a magnet. So that method ran without spin, and its energy includes rev-vdW-DF2's change with spin, of -0.01 eV.", "TiCl3* has a moment in RPBE that differs from rev-vdW-DF2's by over 2 μB, so that energy may include the slab's own magnetism.", "TiCl2* has a moment, but r²SCAN+rVV10 would make the whole slab a magnet. So that method ran without spin, and its energy includes rev-vdW-DF2's change with spin, of -0.02 eV.", "TiCl2* has a moment in RPBE that differs from rev-vdW-DF2's by over 2 μB, so that energy may include the slab's own magnetism.", "The top has a moment, but r²SCAN+rVV10 would make the whole slab a magnet. So that method ran without spin, and its energy includes rev-vdW-DF2's change with spin, of -0.05 eV.", "The top has a moment in RPBE that differs from rev-vdW-DF2's by over 2 μB, so that energy may include the slab's own magnetism."]}, "run_times": ["a search for a fragment's poses with the learned potential PET-MAD (88 atoms): 460 s on 16 vCPUs (AMD EPYC).", "a search for a step's saddles with the learned potential PET-MAD (88 atoms): 1,027 s on 16 vCPUs (AMD EPYC).", "rev-vdW-DF2 search for a saddle and its ends in our DFT code, with the learned potential PET-MAD choosing the steps (88 atoms): 622 s on 16 vCPUs (Intel Xeon).", "rev-vdW-DF2 relaxation of a slab in our DFT code (84 atoms): 24 s on 16 vCPUs (AMD EPYC).", "rev-vdW-DF2 single point on a slab in our DFT code, with a search for lower electronic states, 4 runs (84 to 88 atoms): 22 to 324 s each on 16 vCPUs (AMD EPYC, Intel Xeon).", "r²SCAN+rVV10 single point on a slab in our DFT code, with a search for lower electronic states, 2 runs (84 to 88 atoms): 85 to 489 s each on 16 vCPUs (AMD EPYC, Intel Xeon).", "optB88-vdW single point on a slab in our DFT code, with a search for lower electronic states, 2 runs (84 to 88 atoms): 35 to 246 s each on 16 vCPUs (AMD EPYC).", "RPBE single point on a slab in our DFT code, with a search for lower electronic states, 2 runs (84 to 88 atoms): 26 to 392 s each on 16 vCPUs (AMD EPYC).", "searches for saddles and their ends with a learned potential, and not DFT (88 atoms): 13 s on one shared H100.", "rev-vdW-DF2 force constants of an adsorbate by finite differences in our DFT code (88 atoms): 1,795 s on 16 vCPUs (Intel Xeon)."]}